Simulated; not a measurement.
{"material": "amorphous Hf₀.₆Mg₀.₄O₁.₆ on 4H-SiC", "family": "amorphous insulators on GaN and silicon carbide", "design": {"channel": "4H-SiC", "host": "Hf", "guest": "Mg", "share": 0.4, "nitrogen": 0}, "what": "one cell of amorphous Hf₀.₆Mg₀.₄O₁.₆", "formula": "Hf24Mg16O64", "method": "Quenched from the melt with the learned potential PET-MAD, which also gave the vibrations, and relaxed with its cell in r²SCAN (our DFT code). The gap with vibrations is from one snapshot, so its difference from the gap at rest is noisy. A gap is at Γ. It passes over one filled level for every 20 anions, and up to as many empty ones that are spread over fewer than ten atoms. The optical permittivity is from r²SCAN in VASP.", "check_against_measurements": {"summary": "Barriers for holes were compared with 18 photoemission values from three groups, mostly of simple oxides on GaN. A change of insulator within one group's values was 0.63 eV off, against 1.03 eV for predicting no change, but among the metal oxides alone it was hardly better than predicting no change. Barriers for electrons failed the same check (1.6 eV off, no better than no change), and oxynitrides, the interface's own dipole and the other properties are unchecked.", "properties": {"barrier for holes": {"bar": "missed, with an error in a change of 0.63 eV, where 0.5 was allowed and predicting no change gives 1.03", "least_change_taken_as_resolved": "0.65 eV"}}, "failed": {"barrier for electrons": "an error in a change of 1.63 eV, against a bar of 0.50 and 1.60 for predicting no change"}}, "known_limit": "Against 12 measured cases on GaN and SiC, ten of this method's conduction edges were within about 0.8 eV, as often high as low. MgO's was about 3 eV too low, and that of an oxide of Al and Ti 1.5 eV too high. So a change in the barrier for electrons between insulators was no better than predicting none.", "caveats": ["By our own rule, a cell is partly crystallised if its cations' strongest Bragg peak is over half a perfect crystal's. Glassy ones have 0.15 to 0.4 of it, and some lie between.", "The hybrid's gaps of these glasses can miss those of real films by about 2 eV either way. Silica's is 9.9 eV against a measured 8.9 (Afanas'ev and Stesmans, 2000), and MgO's barriers on GaN are 2.3 eV for holes and 0.1 for electrons, against a measured 1.2 and 2.8 (Supardan and colleagues, 2019)."], "quench_ps": 13.8, "partly_crystallised": false, "density_g_cm3": 6.86, "optical_permittivity_zz": 3.514, "gap_ev": {"r2scan": 4.527, "hse06": 5.494, "dielectric_dependent_pbe0": 6.556, "dielectric_dependent_pbe0_with_vibrations": 6.189}, "cations": {"Hf": {"anions_around": 6.083, "median_bond_angstrom": 2.093}, "Mg": {"anions_around": 4.688, "median_bond_angstrom": 2.019}}, "largest_force_left_ev_angstrom": 0.021, "structure_from_learned_potential": {"lattice_angstrom": [[11.142, 0.0, 0.0], [0.0, 11.142, 0.0], [0.0, 0.0, 11.142]], "sites_fractional": [["Hf", 0.4947, 0.0724, 0.0846], ["O", 0.4197, 0.9213, 0.2258], ["O", 0.0634, 0.1968, 0.4491], ["Hf", 0.9015, 0.7385, 0.8937], ["Mg", 0.6088, 0.4696, 0.8179], ["O", 0.1831, 0.8812, 0.0936], ["O", 0.9074, 0.5535, 0.8999], ["Mg", 0.717, 0.8906, 0.9958], ["O", 0.6721, 0.1143, 0.7104], ["O", 0.3047, 0.7174, 0.6886], ["O", 0.2817, 0.9498, 0.8078], ["Mg", 0.4291, 0.2905, 0.9215], ["O", 0.9859, 0.3705, 0.334], ["O", 0.5559, 0.1308, 0.2625], ["Mg", 0.1602, 0.8963, 0.9205], ["Hf", 0.9281, 0.0759, 0.941], ["Mg", 0.0668, 0.8474, 0.3983], ["O", 0.1784, 0.448, 0.4605], ["Hf", 0.9973, 0.1936, 0.2672], ["Hf", 0.4088, 0.7596, 0.3502], ["O", 0.9307, 0.0002, 0.7002], ["Hf", 0.2313, 0.5933, 0.5603], ["Hf", 0.7313, 0.8197, 0.4123], ["O", 0.2624, 0.2597, 0.8922], ["O", 0.4283, 0.4711, 0.9503], ["O", 0.4093, 0.8802, 0.4787], ["O", 0.8053, 0.2251, 0.2276], ["Mg", 0.5241, 0.2998, 0.225], ["O", 0.1098, 0.723, 0.5364], ["O", 0.1924, 0.5271, 0.9198], ["O", 0.6339, 0.9702, 0.4289], ["O", 0.3067, 0.095, 0.3747], ["Hf", 0.0068, 0.8439, 0.6444], ["Hf", 0.8299, 0.1283, 0.6342], ["O", 0.1544, 0.9529, 0.5672], ["Mg", 0.5046, 0.0874, 0.7132], ["O", 0.5458, 0.307, 0.7942], ["O", 0.6814, 0.726, 0.5635], ["Mg", 0.4508, 0.7868, 0.0909], ["Hf", 0.0273, 0.3608, 0.5249], ["O", 0.0154, 0.731, 0.2704], ["Hf", 0.3331, 0.8879, 0.6439], ["Hf", 0.4492, 0.5179, 0.1183], ["Mg", 0.7586, 0.3576, 0.1131], ["Mg", 0.2097, 0.3948, 0.2839], ["O", 0.9793, 0.1552, 0.0862], ["Hf", 0.0409, 0.5128, 0.0158], ["O", 0.0361, 0.4535, 0.6947], ["O", 0.5521, 0.2474, 0.0534], ["Mg", 0.9187, 0.8426, 0.16], ["Hf", 0.9547, 0.55, 0.3056], ["Hf", 0.1686, 0.7179, 0.1687], ["Hf", 0.6661, 0.2018, 0.8823], ["O", 0.1522, 0.2502, 0.2008], ["O", 0.0526, 0.8109, 0.815], ["O", 0.8616, 0.5048, 0.1557], ["O", 0.5449, 0.9111, 0.0218], ["O", 0.8517, 0.2019, 0.8246], ["O", 0.915, 0.906, 0.9938], ["O", 0.3555, 0.7571, 0.9432], ["O", 0.9324, 0.5216, 0.487], ["O", 0.3184, 0.0964, 0.0924], ["O", 0.7335, 0.0712, 0.9922], ["O", 0.4869, 0.098, 0.8942], ["O", 0.8844, 0.2999, 0.6258], ["O", 0.8993, 0.8422, 0.4882], ["O", 0.3782, 0.3944, 0.2272], ["Mg", 0.4363, 0.9132, 0.8818], ["O", 0.0303, 0.3529, 0.9181], ["O", 0.7408, 0.8009, 0.8475], ["Mg", 0.6172, 0.7675, 0.728], ["Mg", 0.4694, 0.0179, 0.3801], ["O", 0.3507, 0.0901, 0.6325], ["O", 0.7974, 0.9258, 0.2609], ["O", 0.7534, 0.4905, 0.709], ["O", 0.1604, 0.2439, 0.6592], ["O", 0.1171, 0.5285, 0.1917], ["O", 0.0659, 0.0121, 0.2899], ["O", 0.7406, 0.3696, 0.9311], ["O", 0.8997, 0.7032, 0.7007], ["O", 0.7934, 0.7392, 0.0818], ["O", 0.3492, 0.6633, 0.1848], ["Hf", 0.7312, 0.0832, 0.3129], ["Hf", 0.7029, 0.6282, 0.1846], ["O", 0.0427, 0.6943, 0.0336], ["O", 0.2923, 0.4891, 0.7038], ["O", 0.5619, 0.6525, 0.077], ["O", 0.4992, 0.9004, 0.7181], ["Hf", 0.1758, 0.3849, 0.7919], ["O", 0.3596, 0.6242, 0.4478], ["Hf", 0.239, 0.9977, 0.2277], ["Hf", 0.2069, 0.1182, 0.5217], ["Mg", 0.2322, 0.1171, 0.7896], ["Hf", 0.8118, 0.6051, 0.59], ["O", 0.6156, 0.4531, 0.1859], ["O", 0.5882, 0.7354, 0.3038], ["O", 0.8245, 0.1223, 0.4552], ["O", 0.2277, 0.8228, 0.3147], ["Hf", 0.8837, 0.3889, 0.7999], ["O", 0.1034, 0.0718, 0.9038], ["O", 0.7971, 0.647, 0.3455], ["Mg", 0.1596, 0.1948, 0.0295], ["Hf", 0.3622, 0.6154, 0.8356], ["O", 0.5297, 0.6226, 0.7832]]}, "structure_after_r2scan": {"lattice_angstrom": [[11.113, 0.12, 0.22], [0.12, 11.218, 0.053], [0.22, 0.053, 11.067]], "sites_fractional": [["Hf", 0.4957, 0.0693, 0.0809], ["O", 0.4221, 0.9201, 0.223], ["O", 0.0651, 0.2003, 0.4581], ["Hf", 0.9007, 0.7373, 0.8884], ["Mg", 0.6065, 0.4779, 0.8295], ["O", 0.1613, 0.8894, 0.0968], ["O", 0.905, 0.555, 0.9013], ["Mg", 0.7171, 0.8924, 0.9928], ["O", 0.672, 0.1208, 0.7044], ["O", 0.2956, 0.7171, 0.6949], ["O", 0.2744, 0.9493, 0.8135], ["Mg", 0.4233, 0.2948, 0.9233], ["O", 0.9849, 0.3718, 0.3391], ["O", 0.5589, 0.124, 0.2575], ["Mg", 0.138, 0.9059, 0.9205], ["Hf", 0.9195, 0.0842, 0.9529], ["Mg", 0.0645, 0.8435, 0.3886], ["O", 0.181, 0.4537, 0.4573], ["Hf", 0.9943, 0.1941, 0.2809], ["Hf", 0.4086, 0.7579, 0.3495], ["O", 0.9292, 0.0027, 0.6814], ["Hf", 0.2343, 0.5932, 0.5611], ["Hf", 0.7341, 0.8177, 0.4095], ["O", 0.2601, 0.2592, 0.8924], ["O", 0.4245, 0.473, 0.9561], ["O", 0.4078, 0.8774, 0.4782], ["O", 0.8025, 0.2292, 0.2311], ["Mg", 0.5312, 0.2945, 0.2248], ["O", 0.1168, 0.7269, 0.5295], ["O", 0.19, 0.5249, 0.9178], ["O", 0.6373, 0.9712, 0.4294], ["O", 0.3088, 0.0931, 0.3719], ["Hf", 0.007, 0.845, 0.638], ["Hf", 0.832, 0.1353, 0.626], ["O", 0.1596, 0.9537, 0.5755], ["Mg", 0.5088, 0.0725, 0.7094], ["O", 0.5491, 0.3187, 0.7996], ["O", 0.6814, 0.728, 0.5647], ["Mg", 0.4609, 0.7787, 0.0902], ["Hf", 0.0325, 0.3657, 0.5282], ["O", 0.0208, 0.7286, 0.2639], ["Hf", 0.3286, 0.885, 0.6471], ["Hf", 0.4555, 0.513, 0.1225], ["Mg", 0.7689, 0.3605, 0.1162], ["Mg", 0.2117, 0.3912, 0.2803], ["O", 0.9784, 0.1459, 0.1003], ["Hf", 0.0352, 0.5144, 0.0182], ["O", 0.0362, 0.4547, 0.6978], ["O", 0.541, 0.2469, 0.0508], ["Mg", 0.9264, 0.8345, 0.1479], ["Hf", 0.9605, 0.5522, 0.3063], ["Hf", 0.1773, 0.7192, 0.1546], ["Hf", 0.6601, 0.2055, 0.8799], ["O", 0.1499, 0.247, 0.2036], ["O", 0.0509, 0.8133, 0.8074], ["O", 0.8715, 0.5046, 0.154], ["O", 0.5426, 0.9067, 0.0135], ["O", 0.8491, 0.2016, 0.8256], ["O", 0.9132, 0.9101, 0.9847], ["O", 0.3417, 0.7507, 0.9606], ["O", 0.9389, 0.529, 0.4892], ["O", 0.3163, 0.0891, 0.0865], ["O", 0.7224, 0.0736, 0.0013], ["O", 0.4883, 0.0985, 0.8894], ["O", 0.8836, 0.3064, 0.6265], ["O", 0.8983, 0.8352, 0.4836], ["O", 0.3831, 0.3897, 0.2312], ["Mg", 0.4236, 0.9108, 0.8874], ["O", 0.0258, 0.3543, 0.9236], ["O", 0.7406, 0.8023, 0.8443], ["Mg", 0.6145, 0.7661, 0.7325], ["Mg", 0.4711, 0.0135, 0.3777], ["O", 0.3528, 0.0864, 0.6319], ["O", 0.8046, 0.9225, 0.2557], ["O", 0.7539, 0.4976, 0.7168], ["O", 0.1665, 0.2487, 0.6579], ["O", 0.1219, 0.5289, 0.1877], ["O", 0.0716, 0.0155, 0.3081], ["O", 0.7395, 0.3699, 0.9373], ["O", 0.9039, 0.7019, 0.6984], ["O", 0.7959, 0.7387, 0.0775], ["O", 0.3561, 0.658, 0.189], ["Hf", 0.7339, 0.079, 0.307], ["Hf", 0.7068, 0.6256, 0.182], ["O", 0.043, 0.6963, 0.028], ["O", 0.295, 0.4884, 0.7037], ["O", 0.5709, 0.6435, 0.0709], ["O", 0.4936, 0.8946, 0.7215], ["Hf", 0.1758, 0.3849, 0.7913], ["O", 0.3703, 0.6234, 0.4542], ["Hf", 0.2392, 0.9956, 0.2286], ["Hf", 0.2094, 0.1161, 0.5226], ["Mg", 0.2332, 0.1188, 0.7893], ["Hf", 0.8131, 0.6086, 0.5931], ["O", 0.6222, 0.4498, 0.1894], ["O", 0.5906, 0.7371, 0.2978], ["O", 0.831, 0.1241, 0.4446], ["O", 0.2305, 0.8185, 0.3066], ["Hf", 0.8816, 0.3902, 0.8037], ["O", 0.0921, 0.0815, 0.8981], ["O", 0.7992, 0.6463, 0.3419], ["Mg", 0.1544, 0.1928, 0.031], ["Hf", 0.3518, 0.6157, 0.8404], ["O", 0.5223, 0.627, 0.7901]]}, "run_times": ["r²SCAN and HSE06 on the channel's crystal in our DFT code (8 atoms): 8 s on 16 vCPUs (Intel Xeon).", "melt, quench and vibrations of the glass with PET-MAD, 6 runs (104 atoms): 1,534 to 2,556 s each on 4 vCPUs (AMD EPYC).", "r²SCAN relaxation of the glass in our DFT code, 6 runs (104 atoms): 89 to 651 s each on 16 vCPUs (AMD EPYC, Intel Xeon).", "levels of the glass in our DFT code, once with HSE06 and twice with dielectric-dependent PBE0, 6 runs (104 atoms): 507 to 1,567 s each on 16 vCPUs (AMD EPYC, Intel Xeon).", "melt and quench of the insulator on the channel with PET-MAD, 10 runs (284 atoms): 724 to 2,176 s each on 16 vCPUs (AMD EPYC, Intel Xeon).", "r²SCAN relaxation of the stack in our DFT code, 10 runs (380 atoms): 258 to 568 s each on 16 vCPUs (AMD EPYC, Intel Xeon)."]}